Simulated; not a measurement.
{"material": "amorphous SiO₂/largely crystalline HfO₂ with an oxide layer of 75% Ce and 25% Ta", "family": "dipole layers between amorphous silica and largely crystalline hafnia", "design": {"dopant": "Ce", "codopant": "Ta", "share": 25}, "added_cations_1e14_per_cm2": {"Ce": 5.44, "Ta": 1.81}, "method": "Learned potentials made this structure. NEP89 quenched the two films, and PET-MAD relaxed them, and then, with every mass set to 25 u, melted the middle of the stack at 5000 K, held it at 3200 K for 4.5 ps, cooled it to 1400 K in 9 ps and then to 100 K, and relaxed it. r²SCAN at 500 eV (PAW, Γ point, dipole correction) then relaxed it for up to 12 steps, towards 0.12 eV/Å. Atoms tagged 0 stayed where the potentials put them, and those tagged 2 moved as one body. The undoped stacks' and crystalline oxides' values were calculated beforehand in the DFT code, with the same PAW files. A threshold shift is the vacuum step of a blank, which is the same stack with a layer of HfO₂, less this stack's.", "check_against_measurements": "This method missed its check: for six elements, differences between mean shifts were 0.32 V off, where 0.25 was allowed and predicting no change gives 0.44. That supports a large change's direction, and not its size. The other quantities are unchecked. No measured shift was compared for Ce.", "limits": "There is no silicon channel, gate metal or fixed charge, and the layer was put at the interface by hand. The potentials have no explicit long-range electrostatics. PET-MAD's energies favour large dipoles more than r²SCAN's do, so it probably exaggerates differences between layers. The slab's free faces can set its gap. The melt's height is fixed by an assumed volume for each oxide, which the added thickness mostly repeats.", "note": "This is one small glass. Its step scatters from glass to glass by 0.6 to 1.2 V, depending on the layer, so only the mean of many is a prediction. A state's shares are as the DFT code divides it among the atoms, and another division would give other shares.", "zero_of_the_shifts": "The blank only adds HfO₂ to HfO₂, which should shift nothing, yet its vacuum step lies 0.26 ± 0.05 V from that of the stack with no layer, for an unknown cause. So the zero of these shifts is unsure by about that much, and those from the blank were mostly more negative than the measured ones.", "threshold_shift_of_all_cells_V": {"mean": -0.373, "standard_error": 0.055, "cells": 120, "mean_from_the_stack_with_no_layer": -0.098}, "r2SCAN": {"vacuum_step_hafnia_less_silica_eV": -1.186, "slab_gap_eV": 0.991, "highest_filled_state_shares": {"O": 0.94, "Si": 0.0, "Hf": 0.04, "Ce": 0.01, "Ta": 0.0}, "lowest_empty_state_shares": {"O": 0.04, "Si": 0.0, "Hf": 0.0, "Ce": 0.96, "Ta": 0.0}, "threshold_shift_V": 0.041, "largest_force_left_eV_per_angstrom": 0.355, "dopants": {"Ce": {"effective_coordination_number": 4.81, "oxygen_bond_angstrom": 2.226, "share_of_its_oxygens_on_Si": 0.5, "share_of_its_oxygens_on_Hf": 0.35}, "Ta": {"effective_coordination_number": 5.33, "oxygen_bond_angstrom": 1.953, "share_of_its_oxygens_on_Si": 0.09, "share_of_its_oxygens_on_Hf": 0.73}}, "Si_O_Si_bridges": 41, "oxygens_on_one_Si": 15, "O_O_bonds": 0}, "structure_from_the_learned_potentials": {"cell_angstrom": [10.5, 10.5, 30.0], "elements": "O O O O O O O O O Si O O Si Si O Si Si Si O O O O O O O Si O O O O O Si O O O O O O O O O O Si Si Si O Si O O O Si O O O Si Si O O Si Si Si O Si O Si Si O O Si O Si Si O Hf O O Hf Hf Hf O O Hf Hf O O O O Hf O O O O Hf Hf Hf Hf Hf O O O O Hf Hf O O O Hf O Hf O O O Hf Hf O O Hf O O Hf O Hf O O O Hf Hf O O O O O O Hf O O O O O O O O O O O O O O O Ce O O Ce O O Ta O O O Ce O O O Ce O Ta O Ce Ce", "tags": "0110111011010100010100100010011100100001110011011111110100010000010011112111221212211112112211111122211222221222112122222212122111112212221211111111111111111111111111111", "positions_angstrom": [[2.528, 2.356, 8.0], [3.875, 7.938, 13.629], [10.175, 0.981, 10.41], [9.384, 2.866, 5.728], [1.69, 0.431, 18.848], [4.104, 5.623, 12.466], [8.302, 9.321, 13.085], [5.701, 1.542, 8.386], [4.579, 1.837, 10.781], [2.51, 8.528, 9.756], [9.777, 0.232, 5.997], [2.714, 7.772, 11.17], [1.121, 2.605, 8.774], [7.832, 9.374, 14.68], [4.651, 5.591, 5.458], [5.046, 5.304, 8.612], [5.757, 1.38, 6.773], [10.287, 9.992, 9.813], [10.267, 6.33, 7.813], [7.022, 1.789, 10.565], [6.161, 8.542, 8.115], [0.676, 4.146, 8.618], [2.11, 1.248, 12.334], [8.3, 8.687, 6.446], [2.06, 7.514, 8.598], [2.782, 2.344, 6.382], [10.187, 2.67, 20.129], [6.246, 7.569, 5.672], [6.214, 5.723, 7.58], [9.673, 9.053, 10.982], [1.387, 9.69, 9.749], [3.197, 6.966, 12.494], [2.756, 3.814, 5.694], [6.211, 10.37, 6.298], [8.498, 4.319, 13.068], [10.495, 1.789, 7.933], [9.468, 9.701, 8.452], [2.093, 6.323, 6.289], [4.251, 1.66, 6.16], [3.937, 9.122, 9.321], [1.494, 2.504, 10.35], [6.056, 8.926, 10.756], [6.706, 8.83, 6.618], [8.045, 3.649, 6.314], [0.676, 1.629, 11.6], [10.169, 7.945, 20.174], [3.29, 5.213, 6.276], [5.904, 3.742, 13.501], [3.835, 4.398, 16.604], [4.935, 6.66, 9.537], [6.192, 2.207, 14.118], [5.518, 3.99, 9.485], [8.681, 0.147, 15.31], [10.277, 0.522, 12.801], [1.117, 7.121, 7.327], [6.96, 5.006, 13.285], [1.428, 1.684, 5.733], [7.371, 4.934, 5.486], [9.78, 4.975, 8.579], [0.37, 6.947, 13.492], [6.162, 5.963, 5.975], [6.855, 2.518, 6.337], [9.676, 9.382, 6.881], [8.59, 4.231, 7.754], [10.389, 1.69, 6.301], [5.325, 8.268, 9.461], [3.717, 4.89, 7.806], [0.492, 8.458, 6.636], [9.823, 9.484, 12.541], [9.22, 5.12, 10.149], [5.73, 2.379, 9.762], [8.795, 5.372, 11.703], [3.417, 9.091, 24.542], [1.555, 1.821, 20.337], [0.348, 8.337, 17.46], [8.171, 8.029, 15.449], [1.668, 2.69, 24.112], [1.669, 7.939, 24.11], [6.873, 4.18, 18.983], [6.92, 6.65, 24.478], [5.215, 2.981, 18.754], [3.417, 5.275, 23.012], [5.168, 7.938, 24.11], [3.33, 2.856, 20.526], [6.943, 0.153, 20.814], [5.299, 5.577, 18.87], [6.9, 5.416, 20.837], [10.422, 0.026, 23.011], [2.111, 8.6, 19.781], [8.135, 2.431, 18.452], [10.416, 3.841, 24.536], [5.167, 9.406, 22.722], [7.8, 1.101, 16.886], [5.123, 1.779, 20.424], [6.789, 9.337, 19.16], [0.151, 9.536, 19.097], [5.322, 6.767, 20.453], [10.463, 5.578, 20.954], [10.419, 6.652, 24.478], [3.42, 1.401, 24.484], [1.669, 4.155, 22.72], [7.187, 6.684, 16.574], [1.501, 6.753, 20.408], [8.671, 9.41, 22.718], [1.671, 1.428, 22.53], [8.672, 6.68, 22.524], [8.668, 2.688, 24.105], [10.419, 9.093, 24.536], [8.563, 1.481, 20.369], [6.916, 3.839, 24.531], [5.165, 1.427, 22.524], [6.92, 1.4, 24.475], [8.638, 6.596, 20.298], [10.036, 3.563, 18.121], [5.168, 6.678, 22.527], [0.385, 8.556, 13.294], [5.167, 2.689, 24.105], [8.668, 4.158, 22.717], [8.674, 1.43, 22.522], [10.418, 5.274, 23.01], [1.671, 6.677, 22.527], [6.919, 0.023, 23.009], [7.739, 7.499, 18.396], [3.418, 3.842, 24.538], [3.38, 9.719, 17.182], [6.918, 5.275, 23.01], [3.418, 0.024, 23.016], [7.236, 4.804, 17.098], [1.518, 3.151, 18.608], [8.834, 4.93, 19.136], [10.45, 0.244, 20.865], [3.394, 0.315, 20.847], [1.671, 9.403, 22.718], [8.67, 7.942, 24.106], [7.014, 7.951, 20.702], [3.418, 6.65, 24.482], [10.419, 1.4, 24.482], [5.166, 4.156, 22.716], [4.815, 8.397, 19.348], [6.919, 9.091, 24.535], [6.946, 2.735, 20.654], [9.837, 6.395, 12.364], [4.943, 1.394, 13.485], [6.613, 5.897, 14.546], [6.255, 9.689, 14.391], [7.511, 1.662, 13.306], [2.634, 6.933, 15.94], [6.694, 9.989, 17.198], [5.309, 7.272, 16.341], [9.532, 2.276, 14.171], [0.083, 5.052, 16.974], [2.988, 3.682, 14.118], [3.386, 2.915, 12.322], [9.616, 2.382, 16.377], [6.59, 2.15, 15.675], [0.977, 6.716, 16.74], [7.192, 5.782, 11.834], [5.127, 0.34, 19.017], [1.823, 6.112, 18.535], [4.464, 8.957, 15.493], [1.826, 6.352, 13.158], [3.388, 5.858, 20.804], [0.048, 6.649, 15.021], [6.308, 0.223, 11.877], [8.764, 10.432, 18.816], [3.45, 9.821, 19.063], [0.117, 2.917, 12.49], [3.407, 4.311, 18.696], [4.105, 5.408, 14.916]]}, "structure_after_r2SCAN": {"cell_angstrom": [10.5, 10.5, 30.0], "elements": "O O O O O O O O O Si O O Si Si O Si Si Si O O O O O O O Si O O O O O Si O O O O O O O O O O Si Si Si O Si O O O Si O O O Si Si O O Si Si Si O Si O Si Si O O Si O Si Si O Hf O O Hf Hf Hf O O Hf Hf O O O O Hf O O O O Hf Hf Hf Hf Hf O O O O Hf Hf O O O Hf O Hf O O O Hf Hf O O Hf O O Hf O Hf O O O Hf Hf O O O O O O Hf O O O O O O O O O O O O O O O Ce O O Ce O O Ta O O O Ce O O O Ce O Ta O Ce Ce", "tags": "0110111011010100010100100010011100100001110011011111110100010000010011112111221212211112112211111122211222221222112122222212122111112212221211111111111111111111111111111", "positions_angstrom": [[2.528, 2.356, 8.0], [3.441, 7.835, 13.684], [10.054, 0.974, 10.418], [9.384, 2.866, 5.728], [0.7, 0.39, 18.49], [3.804, 5.629, 12.316], [8.083, 9.373, 12.919], [5.701, 1.542, 8.386], [4.472, 1.819, 10.678], [2.472, 8.607, 9.696], [9.777, 0.232, 5.997], [2.588, 7.928, 11.151], [1.121, 2.605, 8.774], [7.464, 9.308, 14.457], [4.651, 5.591, 5.458], [5.046, 5.304, 8.612], [5.757, 1.38, 6.773], [10.285, 10.009, 9.802], [10.267, 6.33, 7.813], [6.929, 1.79, 10.595], [6.161, 8.542, 8.115], [0.676, 4.146, 8.618], [1.934, 1.254, 12.341], [8.3, 8.687, 6.446], [2.06, 7.514, 8.598], [2.782, 2.344, 6.382], [9.165, 2.686, 19.921], [6.246, 7.569, 5.672], [6.214, 5.723, 7.58], [9.791, 9.029, 10.993], [1.389, 9.803, 9.617], [2.904, 6.955, 12.407], [2.756, 3.814, 5.694], [6.211, 10.37, 6.298], [8.165, 4.321, 12.886], [10.495, 1.789, 7.933], [9.468, 9.701, 8.452], [2.093, 6.323, 6.289], [4.251, 1.66, 6.16], [3.93, 9.151, 9.285], [1.39, 2.495, 10.363], [6.017, 8.86, 10.736], [6.706, 8.83, 6.618], [8.045, 3.649, 6.314], [0.517, 1.622, 11.619], [9.172, 7.934, 19.882], [3.29, 5.213, 6.276], [5.563, 3.701, 13.203], [2.879, 4.242, 16.414], [4.871, 6.664, 9.505], [5.758, 2.234, 13.957], [5.493, 3.999, 9.498], [8.141, 0.082, 15.256], [10.087, 0.524, 12.837], [1.117, 7.121, 7.327], [6.581, 4.999, 13.043], [1.428, 1.684, 5.733], [7.371, 4.934, 5.486], [9.78, 4.975, 8.579], [0.009, 6.863, 13.323], [6.162, 5.963, 5.975], [6.855, 2.518, 6.337], [9.676, 9.382, 6.881], [8.59, 4.231, 7.754], [10.389, 1.69, 6.301], [5.289, 8.25, 9.427], [3.717, 4.89, 7.806], [0.492, 8.458, 6.636], [9.663, 9.483, 12.544], [9.109, 5.067, 10.089], [5.673, 2.388, 9.746], [8.494, 5.376, 11.556], [2.37, 9.07, 24.232], [0.51, 1.771, 20.017], [-0.486, 8.367, 17.095], [7.738, 7.967, 15.24], [0.621, 2.669, 23.801], [0.622, 7.918, 23.799], [5.779, 4.151, 18.717], [5.873, 6.629, 24.168], [4.171, 2.917, 18.493], [2.37, 5.254, 22.701], [4.122, 7.917, 23.8], [2.273, 2.786, 20.227], [5.941, 0.118, 20.494], [4.231, 5.54, 18.59], [5.818, 5.419, 20.553], [9.375, 0.004, 22.7], [1.116, 8.542, 19.408], [7.2, 2.443, 18.168], [9.369, 3.819, 24.225], [4.12, 9.384, 22.412], [7.067, 1.03, 16.665], [4.092, 1.71, 20.117], [5.78, 9.292, 18.882], [-0.831, 9.489, 18.776], [4.244, 6.737, 20.149], [9.429, 5.562, 20.637], [9.372, 6.63, 24.168], [2.373, 1.379, 24.174], [0.622, 4.133, 22.41], [6.695, 6.573, 16.307], [0.462, 6.738, 20.135], [7.624, 9.388, 22.408], [0.624, 1.407, 22.22], [7.625, 6.659, 22.214], [7.621, 2.667, 23.794], [9.372, 9.071, 24.225], [7.547, 1.485, 20.08], [5.869, 3.818, 24.221], [4.118, 1.405, 22.214], [5.873, 1.378, 24.165], [7.599, 6.596, 20.019], [8.991, 3.675, 17.922], [4.121, 6.656, 22.216], [0.042, 8.49, 13.452], [4.12, 2.668, 23.795], [7.621, 4.136, 22.406], [7.627, 1.408, 22.212], [9.371, 5.253, 22.699], [0.624, 6.655, 22.216], [5.872, 0.002, 22.699], [6.913, 7.53, 18.143], [2.372, 3.82, 24.227], [2.575, 9.673, 16.814], [5.871, 5.253, 22.699], [2.372, 0.002, 22.705], [6.151, 4.754, 16.835], [0.427, 3.128, 18.29], [7.702, 4.89, 18.967], [9.45, 0.214, 20.521], [2.384, 0.249, 20.507], [0.624, 9.382, 22.408], [7.623, 7.92, 23.796], [5.953, 7.937, 20.386], [2.371, 6.628, 24.171], [9.372, 1.378, 24.171], [4.119, 4.134, 22.405], [3.814, 8.358, 19.0], [5.872, 9.069, 24.225], [5.917, 2.692, 20.355], [9.448, 6.508, 12.157], [4.595, 1.346, 13.285], [6.264, 5.864, 14.318], [5.91, 9.609, 14.036], [7.165, 1.684, 13.316], [1.859, 6.741, 15.915], [5.75, 9.966, 16.819], [4.834, 7.3, 16.076], [9.153, 2.331, 14.029], [-1.375, 5.392, 16.858], [2.724, 3.704, 13.922], [3.178, 3.014, 12.135], [8.795, 2.491, 16.153], [5.843, 2.145, 15.542], [0.08, 6.681, 16.531], [6.88, 5.749, 11.591], [4.153, 0.285, 18.691], [0.721, 5.967, 18.284], [4.106, 9.157, 15.35], [1.464, 6.327, 12.9], [2.337, 5.824, 20.508], [-0.457, 6.227, 14.7], [6.027, 0.211, 11.792], [7.77, 10.427, 18.483], [2.452, 9.782, 18.688], [-0.137, 2.922, 12.417], [2.362, 4.248, 18.44], [3.516, 5.49, 14.97]]}, "run_times": ["melt and quench of 2 cells with the learned potential PET-MAD, 64 runs (169 atoms): 2,068 to 5,326 s each on 4 vCPUs (AMD EPYC, Intel Xeon).", "r²SCAN relaxation, 127 runs (169 atoms): 461 to 5,617 s each on 16 vCPUs (AMD EPYC, Intel Xeon).", "HSE06 single point, 4 runs (169 atoms): 771 to 1,297 s each on 16 vCPUs (AMD EPYC, Intel Xeon)."]}